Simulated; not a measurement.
{"material": "amorphous Si₈₂Al₁₀P₈ oxide", "family": "silicate glasses and oxynitrides", "design": {"base": "Si", "second": "Al", "second_percent": 10, "third": "P", "third_percent": 8, "fourth": null, "fourth_percent": 0, "nitrogen": 0}, "nominal_atomic_percent": {"Al": 3.34, "O": 66.56, "P": 2.68, "Si": 27.42}, "method": "One cell of this glass, which learned potentials quenched from the melt and DFT then relaxed. One cell's values scatter about the glass's. Springs kept the hot anions from pairing. So fast a quench leaves more disorder than a real glass has, and the composition may really crystallise or unmix. VASP then calculated the cells in r²SCAN+rVV10 at one k-point, without spin. A cell counts as relaxed if no force is over 0.15 eV/Å. A learned potential proposes how the ions follow a strain or a field, and directions in which it slides are pinned. That can leave one cell's modulus a fifth too high. The moduli are Voigt's averages, an upper bound. Neighbours are counted within 1.32 times the cation's usual distance to its three nearest anions, and their means are over the cations. The mean bond length averages each kind of bond's median. The formation energy is from the elements' crystals and molecules, whose runs had their own cutoff and k-meshes, with no correction. The electrons' responses are plain r²SCAN's. The spectrum is of independent electrons on a finer mesh, with the empty bands raised by HSE06's shift. Tauc's line is fitted where α is 30,000 to 200,000 per cm, and no gap is given where it ends well below the cells' lowest transitions. The index is at 633 nm, from ε∞ in a finite field, with that spectrum's dispersion.", "check_against_measurements": {"summary": "Against measurements on dense films and bulk glasses of oxides and oxynitrides, this method's mean error, and its root-mean-square error in a change, were: density 1% low and 5% (45 cases); Young's modulus 18% low and 21% (29 cases); index 1% high and 3% (34 cases); dielectric constant κ 3% low and 37% (76 cases); Tauc gap 13% low and 23% (31 cases, and 1 with no value). Over amorphous materials of all sorts, they were 1% high and 2% for 50 bond lengths, and 1% high and 13% for 53 coordination numbers. No formation energy or thermal conductivity was compared.", "properties": {"density": {"bar": "met", "least_change_taken_as_resolved": "12%"}, "Young's modulus": {"bar": "missed, with an error in a change of 21% (23% among films), against a bar of 11% and 64% for predicting no change", "least_change_taken_as_resolved": "26%"}, "refractive index": {"bar": "missed, with an error in a change of 4.1% among films, against a bar of 3.5% and 19% for predicting no change", "least_change_taken_as_resolved": "7%"}, "dielectric constant κ": {"bar": "missed, with an error in a change of 37% (45% among films), against a bar of 15% and 90% for predicting no change", "least_change_taken_as_resolved": "45%"}, "Tauc gap": {"bar": "missed, with an error in a change of 23%, against a bar of 9% and 39% for predicting no change", "least_change_taken_as_resolved": "26%"}, "mean bond length": {"bar": "missed, with an error in a change of 2.7% among films, against a bar of 2% and 22% for predicting no change", "least_change_taken_as_resolved": "4%"}, "mean coordination number": {"bar": "missed, with an error in a change of 13% (15% among films), against a bar of 10% and 69% for predicting no change", "least_change_taken_as_resolved": "17%"}}}, "atoms_in_the_cell": {"Al": 4, "O": 67, "P": 2, "Si": 28}, "density_g_per_cm3": 2.265, "youngs_modulus_gpa": 77.006, "mean_coordination": 4.0, "mean_bond_length_angstrom": 1.63, "formation_energy_ev_per_atom": -2.931, "static_dielectric_constant": 3.966, "refractive_index": 1.476, "tauc_gap_ev": 7.209, "bulk_modulus_gpa": 51.371, "shear_modulus_gpa": 30.798, "electronic_dielectric_constant": 2.157, "hse06_gap_between_levels_at_gamma_ev": 5.899, "failures": [], "structure_from_the_learned_potential": {"cubic_cell_side_angstrom": 11.406, "positions_angstrom": {"Al": [[3.696, 5.786, 6.444], [3.756, 10.551, 3.743], [9.816, 6.747, 6.022], [10.844, 4.363, 5.649]], "O": [[4.161, 10.315, 10.868], [7.031, 7.594, 1.025], [0.376, 4.062, 8.667], [3.984, 0.81, 8.054], [1.488, 6.347, 8.997], [11.242, 0.911, 4.373], [10.278, 9.211, 3.03], [6.971, 5.901, 4.264], [5.203, 3.29, 0.062], [3.874, 10.071, 2.077], [8.817, 0.597, 9.923], [6.742, 1.055, 11.295], [6.887, 4.076, 6.199], [6.393, 11.192, 9.071], [9.423, 8.446, 0.594], [0.385, 9.406, 0.723], [7.645, 9.474, 7.715], [5.298, 7.467, 3.031], [1.768, 0.483, 6.24], [3.285, 7.978, 9.715], [10.857, 7.565, 4.967], [1.163, 4.895, 1.756], [11.137, 5.732, 6.876], [1.761, 6.88, 0.106], [11.22, 7.088, 1.801], [3.884, 2.357, 6.314], [3.598, 9.372, 5.005], [4.59, 7.945, 0.451], [11.364, 4.426, 4.069], [2.317, 0.152, 3.716], [4.433, 1.044, 1.076], [4.382, 5.619, 4.85], [11.144, 0.094, 1.852], [4.979, 9.669, 7.255], [5.125, 0.112, 4.176], [5.137, 5.584, 1.316], [10.717, 1.765, 8.642], [9.545, 9.767, 5.622], [2.11, 0.042, 0.544], [6.242, 0.879, 6.454], [10.004, 4.274, 1.717], [7.609, 9.865, 10.982], [5.749, 8.697, 9.517], [7.049, 10.0, 5.266], [3.534, 5.298, 10.5], [0.401, 2.496, 2.37], [9.298, 1.692, 2.579], [1.729, 2.153, 8.084], [8.029, 3.489, 3.93], [6.653, 2.281, 2.102], [7.457, 4.975, 8.415], [10.178, 2.725, 10.98], [8.507, 4.7, 10.837], [9.196, 5.095, 5.552], [5.896, 2.919, 8.098], [8.082, 7.212, 10.075], [7.586, 0.941, 4.268], [11.032, 5.37, 11.087], [11.294, 0.27, 10.687], [5.061, 5.214, 7.541], [2.215, 4.923, 6.865], [5.647, 7.77, 5.596], [11.225, 2.908, 6.536], [3.43, 7.448, 6.853], [8.353, 7.58, 6.237], [0.63, 9.908, 4.936], [6.036, 5.55, 10.352]], "P": [[6.281, 4.348, 7.591], [0.303, 2.694, 7.965]], "Si": [[10.213, 1.324, 10.173], [5.521, 6.669, 4.423], [7.984, 8.312, 11.333], [3.652, 11.04, 0.846], [7.385, 11.352, 10.341], [2.588, 6.607, 10.167], [5.528, 7.165, 1.481], [2.783, 1.378, 7.073], [6.17, 9.747, 8.333], [8.119, 9.185, 6.179], [9.917, 4.252, 0.092], [4.334, 8.6, 6.177], [4.452, 8.78, 10.492], [5.736, 1.925, 0.804], [0.588, 11.004, 0.595], [10.673, 8.591, 1.589], [1.043, 5.376, 7.835], [5.121, 1.692, 7.231], [7.847, 2.068, 3.173], [0.03, 4.043, 2.534], [10.845, 1.292, 2.847], [1.165, 0.014, 4.78], [7.732, 4.678, 4.919], [10.675, 9.119, 4.623], [7.566, 5.678, 9.963], [0.589, 6.08, 0.82], [6.448, 0.078, 5.015], [4.91, 4.867, 11.289]]}}, "structure_relaxed_by_dft": {"cubic_cell_side_angstrom": 11.413, "positions_angstrom": {"Al": [[3.705, 5.779, 6.454], [3.748, 10.55, 3.747], [9.831, 6.745, 6.025], [10.851, 4.353, 5.65]], "O": [[4.169, 10.325, 10.876], [7.029, 7.593, 1.016], [0.38, 4.067, 8.678], [3.995, 0.816, 8.066], [1.481, 6.36, 9.0], [11.253, 0.93, 4.376], [10.289, 9.208, 3.038], [6.98, 5.908, 4.266], [5.199, 3.294, 0.055], [3.892, 10.075, 2.082], [8.821, 0.597, 9.922], [6.74, 1.062, 11.288], [6.9, 4.09, 6.206], [6.396, 11.199, 9.066], [9.417, 8.463, 0.605], [0.378, 9.406, 0.722], [7.642, 9.478, 7.713], [5.308, 7.475, 3.034], [1.791, 0.506, 6.23], [3.279, 7.992, 9.721], [10.876, 7.574, 4.985], [1.168, 4.899, 1.757], [11.144, 5.723, 6.877], [1.762, 6.889, 0.106], [11.219, 7.086, 1.801], [3.905, 2.372, 6.32], [3.591, 9.367, 5.006], [4.59, 7.952, 0.448], [11.377, 4.405, 4.073], [2.311, 0.142, 3.704], [4.439, 1.044, 1.078], [4.39, 5.624, 4.858], [11.152, 0.081, 1.869], [4.977, 9.675, 7.256], [5.108, 0.102, 4.203], [5.131, 5.591, 1.313], [10.741, 1.772, 8.663], [9.547, 9.769, 5.621], [2.112, 0.024, 0.557], [6.256, 0.884, 6.458], [10.011, 4.281, 1.725], [7.602, 9.876, 10.99], [5.751, 8.698, 9.52], [7.053, 10.005, 5.267], [3.53, 5.304, 10.497], [0.4, 2.492, 2.347], [9.304, 1.697, 2.581], [1.733, 2.163, 8.086], [8.022, 3.485, 3.935], [6.662, 2.286, 2.087], [7.463, 4.975, 8.427], [10.169, 2.728, 10.988], [8.505, 4.711, 10.857], [9.211, 5.097, 5.543], [5.921, 2.922, 8.104], [8.086, 7.221, 10.078], [7.574, 0.934, 4.249], [11.041, 5.369, 11.094], [11.296, 0.277, 10.713], [5.072, 5.207, 7.545], [2.226, 4.915, 6.881], [5.654, 7.777, 5.601], [11.236, 2.91, 6.552], [3.437, 7.442, 6.862], [8.365, 7.578, 6.246], [0.622, 9.933, 4.952], [6.034, 5.553, 10.359]], "P": [[6.295, 4.353, 7.596], [0.307, 2.703, 7.978]], "Si": [[10.217, 1.327, 10.184], [5.527, 6.674, 4.426], [7.986, 8.321, 11.337], [3.66, 11.046, 0.851], [7.386, 11.362, 10.34], [2.584, 6.617, 10.17], [5.526, 7.172, 1.481], [2.796, 1.394, 7.08], [6.169, 9.749, 8.335], [8.122, 9.185, 6.18], [9.92, 4.256, 0.097], [4.332, 8.599, 6.182], [4.452, 8.788, 10.495], [5.737, 1.932, 0.794], [0.586, 11.005, 0.605], [10.675, 8.59, 1.591], [1.047, 5.382, 7.84], [5.138, 1.697, 7.243], [7.848, 2.069, 3.166], [0.038, 4.041, 2.532], [10.852, 1.295, 2.845], [1.165, 0.027, 4.78], [7.742, 4.683, 4.918], [10.686, 9.126, 4.629], [7.567, 5.685, 9.975], [0.592, 6.084, 0.819], [6.447, 0.075, 5.018], [4.902, 4.872, 11.292]]}}, "run_times": ["melt and quench on the learned potential PET-MAD-S 1.6 (with VASP's single points, to correct its pressure), 6 runs (99 to 101 atoms): 7,582 to 8,027 s each on 4 vCPUs (AMD EPYC).", "r²SCAN+rVV10 relaxation in VASP, 6 runs (99 to 101 atoms): 209 to 518 s each on 16 vCPUs (AMD EPYC, Intel Xeon).", "r²SCAN response to a field in VASP, 4 runs (99 to 101 atoms): 1,546 to 1,882 s each on 16 vCPUs (AMD EPYC).", "r²SCAN+rVV10 force constants in VASP, 4 runs (99 to 101 atoms): 527 to 817 s each on 16 vCPUs (AMD EPYC).", "r²SCAN+rVV10 elastic constants in VASP, 6 runs (99 to 101 atoms): 766 to 1,315 s each on 16 vCPUs (AMD EPYC, Intel Xeon).", "HSE06 levels in VASP, 4 runs (99 to 101 atoms): 120 to 221 s each on 16 vCPUs (AMD EPYC, Intel Xeon).", "r²SCAN optical spectrum in VASP, 4 runs (99 to 101 atoms): 408 to 676 s each on 16 vCPUs (AMD EPYC, Intel Xeon).", "r²SCAN response to a field in VASP (again, by damped steps, as the Born charges had missed their sum rule), 2 runs (99 to 101 atoms): 2,178 to 2,382 s each on 16 vCPUs (AMD EPYC)."]}